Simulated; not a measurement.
{"formula": "SrHBr", "space_group": "P4/nmm", "property": "Seebeck coefficient against doping and temperature", "of": {"carriers": "holes"}, "method": {"name": "Boltzmann equation at a constant relaxation time, on HSE06's bands with spin–orbit coupling, as our own script fitted them to its levels and r²SCAN's", "program": "The DFT code and BoltzTraP2 26.3.1", "known_error": "In our only tests with gaps over 1 eV in r²SCAN, on three oxides and TiCoSb, whose gaps reach 2.2 eV, it fell short of all 14 measured coefficients, typically by a third."}, "notes": ["BoltzTraP2 interpolated the bands from 126 k-points that symmetry leaves distinct, and misses further points near the edges by about 1 meV.", "Each mass is that of one parabolic band with as many holes and the same conductivity or Seebeck coefficient.", "The values without an axis are for grains of all orientations side by side.", "While one sign of carrier conducts, the coefficient depends on how the relaxation time changes with energy, and not on its length. The second set of values has scattering in proportion to the density of states, which in doped crystals missed measurements by more, nearly always falling short, and sometimes had the wrong sign.", "Doping only moves the Fermi level in the static crystal's bands, which is crude at 10²¹ per cm³. Phonon drag and polarons are left out, and whether the crystal can be so doped or so heated isn't calculated.", "The remaining notes are on the crystal's structure and ground state.", "The gap in r²SCAN is typically 20 to 30% too narrow, by our tests."], "structure": {"origin_choice": 2, "cell": {"a": 4.225, "c": 7.329}, "sites": [["Sr", "2c", 0.25, 0.25, 0.1866], ["H", "2a", 0.75, 0.25, 0], ["Br", "2c", 0.25, 0.25, 0.6531]], "relaxed_in": "r²SCAN", "starting_structure": "a calculated one from the Materials Project"}, "values": {"net_doping_per_cm3": [1e+18, 1e+19, 1e+20, 1e+21], "seebeck_coefficient_microvolt_per_K": {"300 K": [494, 299, 130, 92], "600 K": [636, 439, 259, 147], "900 K": [738, 541, 349, 189]}, "seebeck_coefficient_with_scattering_by_density_of_states_microvolt_per_K": {"300 K": [432, 239, 72, -23], "600 K": [531, 334, 146, 10], "900 K": [608, 410, 216, 56]}, "seebeck_coefficient_by_axis_microvolt_per_K": {"a": {"300 K": [500, 305, 140, 115], "600 K": [668, 471, 292, 174], "900 K": [773, 575, 382, 213]}, "c": {"300 K": [491, 296, 124, 72], "600 K": [616, 419, 236, 121], "900 K": [710, 512, 320, 163]}}, "conductivity_over_relaxation_time_1e18_per_ohm_m_s": {"300 K": [0.032, 0.32, 2.9, 19], "600 K": [0.024, 0.24, 2.3, 17], "900 K": [0.018, 0.18, 1.7, 14]}, "conductivity_over_relaxation_time_by_axis_1e18_per_ohm_m_s": {"a": {"300 K": [0.016, 0.16, 1.5, 13], "600 K": [0.014, 0.14, 1.4, 12], "900 K": [0.012, 0.12, 1.2, 11]}, "c": {"300 K": [0.064, 0.64, 5.7, 30], "600 K": [0.045, 0.45, 4.1, 26], "900 K": [0.029, 0.29, 2.8, 21]}}, "fermi_level_below_the_valence_band_top_eV": {"300 K": [-0.08, -0.02, 0.06, 0.21], "600 K": [-0.24, -0.12, 0.01, 0.18], "900 K": [-0.44, -0.26, -0.08, 0.13]}, "conductivity_mass_in_electron_masses": {"300 K": [0.87, 0.88, 0.98, 1.5], "600 K": [1.2, 1.2, 1.2, 1.7], "900 K": [1.6, 1.6, 1.6, 2.0]}, "seebeck_mass_in_electron_masses": {"300 K": [1.0, 1.0, 1.1, 3.2], "600 K": [1.5, 1.5, 1.7, 3.0], "900 K": [2.2, 2.2, 2.3, 2.9]}, "highest_power_factor_over_relaxation_time_1e10_W_per_m_K2_s": {"300 K": 16, "600 K": 36, "900 K": 51}, "doping_at_that_power_factor_per_cm3": {"300 K": 1e+21, "600 K": 1e+21, "900 K": 1e+21}, "seebeck_coefficient_at_that_power_factor_microvolt_per_K": {"300 K": 92, "600 K": 147, "900 K": 189}, "with_a_coefficient_of_at_least_100_microvolt_per_K": {"highest_power_factor_over_relaxation_time_1e10_W_per_m_K2_s": {"300 K": 5.0}, "doping_at_that_power_factor_per_cm3": {"300 K": 2e+20}, "seebeck_coefficient_at_that_power_factor_microvolt_per_K": {"300 K": 101}}, "gap_of_these_bands_eV": 4.83}, "ground_state": {"method": "r²SCAN", "program": "dft", "energy_above_hull_meV_per_atom": 0, "magnetic_order": "none"}, "notes_on_the_results": {"notes": ["The bands are r²SCAN's, corrected by a fit to HSE06's own levels at 60 k-points. Near the edges the fit misses a point that is left out of it by about 1 meV, on average.", "The bands have a gap of 4.83 eV, against a gap of 4.24 eV in r²SCAN with spin–orbit coupling.", "Within 0.3 eV of their top, the valence bands have maxima at Z (one valley) and at X (2 valleys, 0.26 eV lower). Valleys with a barrier of under 15 meV between them count as one.", "The highest power factor is sought among the dopings of 10¹⁷ to 10²¹ per cm³ that give the coefficient the carriers' own sign, and leave the Fermi level within 0.5 eV of the gap. At 300, 600 and 900 K it is still rising at one of those limits. At 300 K its coefficient is under 100 μV/K in size, so the carriers' own conduction of heat would leave a poor thermoelectric."]}, "run_times": {"this_property": ["r²SCAN+SOC single point with band energies, 4 runs (6 atoms, 64 k-points): from 9 s (bands at 23 k-points) to 14 s (bands at 40 k-points) on 4 vCPUs, summing to 44 s.", "r²SCAN+SOC single point with band energies (6 atoms, 64 k-points, bands at 87 k-points): 11 s on 16 vCPUs (AMD EPYC).", "Gaussian-process model of a hybrid's correction to the bands, 3 runs: 1 to 2 s each on 4 vCPUs (AMD EPYC), summing to 5 s.", "HSE06+SOC single point with band energies, 2 runs (6 atoms, 75 k-points, light settings): 28 s (bands at 20 k-points) and 35 s (bands at 28 k-points) on 16 vCPUs (AMD EPYC).", "BoltzTraP2, band interpolation and Boltzmann transport (6 atoms, 6 bands, 126 irreducible k-points): 6 s on 4 vCPUs (AMD EPYC).", "BoltzTraP2, band interpolation and search for valleys (6 atoms, 6 bands, 126 irreducible k-points): 2 s on 4 vCPUs (AMD EPYC).", "Together these used 24 vCPU-minutes."]}}